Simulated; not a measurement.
{"formula": "CsLiPdF6", "space_group": "P312", "property": "refractive index and optical absorption", "method": {"name": "r²SCAN by independent particles, moved to HSE06's gap, without excitons, local fields, phonons or spin–orbit coupling", "program": "dft", "known_error": "In our tests on 54 crystals with direct gaps over 1.2 eV, it missed the refractive index measured below the gap by 3% on average, while Abbe numbers were about a quarter too high, and absorption near the edge was often only half the measured."}, "notes": ["If this gap lies between the filled and the empty d levels of Pd, excitations within that shell can absorb light far below it.", "The onsets share the error of HSE06's gap. We have no test on such crystals, and in our tests on nine compounds of Pd, Pt or Ir without moments, none an oxide, fluoride or chloride, HSE06 missed the measured gap by 0.3 eV on average, either way.", "Coordinates of k are in the reciprocal axes of the conventional cell.", "The remaining notes are on the crystal's structure and ground state.", "In our tests on compounds of Rh, Ir, Pd, Pt or Au with oxygen or a halogen, the gap in r²SCAN was typically 30 to 50% narrower than HSE06's, which may itself be too wide."], "caution": "Some of these results are doubtful; see the notes after them.", "values": {"refractive_index_at_long_wavelengths": 1.57, "electronic_permittivity": 2.47, "refractive_index_at_589_nm": 1.6, "refractive_index_at_589_nm_by_polarisation": {"across c": 1.6, "along c": 1.59}, "birefringence_at_long_wavelengths": 0.012, "birefringence_at_589_nm": 0.013, "abbe_number": 33, "onset_of_direct_absorption_at_1_per_μm_eV": 4.61, "onset_above_band_gap_eV": 0.06, "onset_of_direct_absorption_at_10_per_μm_eV": 4.74, "direct_absorption_at_589_nm_per_μm": 0, "efficiency_of_an_ideal_solar_cell_0.5_μm_thick_by_direct_absorption_percent": 0.0}, "structure": {"cell": {"a": 5.223, "c": 6.645}, "sites": [["Cs", "1a", 0, 0, 0], ["Li", "1d", "1/3", "2/3", 0.5], ["Pd", "1f", "2/3", "1/3", 0.5], ["F", "6l", 0.3745, 0.0193, 0.6626]], "relaxed_in": "r²SCAN", "starting_structure": "a calculated one from the Alexandria database"}, "ground_state": {"method": "r²SCAN", "program": "dft", "energy_above_hull_meV_per_atom": 31, "magnetic_order": "none"}, "notes_on_the_results": {"notes": ["Every transition is moved up by 1.79 eV, which makes the least direct gap 4.61 eV, as in HSE06. The band gap in HSE06 is 4.55 eV, and without phonons nothing is absorbed between the two.", "The transition across r²SCAN's least direct gap, at a point near k = (0.54, −0.25, 0.1), is forbidden or nearly so: its Kane energy 2|p|²/m is under 0.01 eV. The first transition at that point whose mean Kane energy is 1 eV or more lies 2.73 eV higher.", "Up to 12 eV, the mean ε₂, smoothed by 0.1 eV, has peaks of 0.51 at 4.8 eV, 4.2 at 6.6 eV and 9.5 at 7.6 eV.", "Spin–orbit coupling, which is left out, narrows the band gap by 0.06 eV, and may move the onsets by as much."]}, "run_times": {"this_property": ["HSE06 single point with band energies (9 atoms, 81 k-points, bands at 5 k-points): 17 s on 16 vCPUs (Intel Xeon).", "r²SCAN single point with independent-particle optics (9 atoms, 150 k-points, 75-point k-mesh for the optics, 73 bands, k·p interpolation between the k-points): 28 s on 4 vCPUs (Intel Xeon).", "r²SCAN single point with independent-particle optics (9 atoms, 150 k-points, 1 k-point for the optics, 21 empty bands): 10 s on 4 vCPUs (Intel Xeon).", "Together these used 7.1 vCPU-minutes."]}}